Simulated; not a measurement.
{"formula": "ZnSiO3", "space_group": "C2/c", "property": "orbital make-up of the electronic states", "method": {"name": "r²SCAN, with Löwdin's projections of the states", "program": "our DFT code", "known_error": "In our tests on 61 crystals, our DFT code and VASP agreed within 0.05 eV on a centre and 1 point on a share nine times in ten, but another choice of orbitals often changes a share by 10 to 60% of itself, and typically moves a centre by 0.1 eV, or by 0.3 for an early metal's d and 0.7 for a metal's p."}, "notes": ["Our DFT code projects the states on free atoms' orbitals, made orthogonal by Löwdin's method, and our own script averages over energy, so counts and shares are approximate.", "A shell's centre is the mean energy of the middle 80% of its filled states, over all its element's atoms, and its marks are the means around their 10% and 90% points. Its count includes its share of the bonds, so a formally empty shell has one too.", "What a shell has below the lowest energy that is counted, as in the 2s bands of N, O and F, is left out, so its count can be short.", "In our tests against measurement (in arXiv:1505.05245 and arXiv:2007.11150), r²SCAN put the d states of Zn and Cd 1.6 to 3.2 eV too high.", "Energies are from the valence-band top, and states are counted down to −12 eV, or −17 for Zn 3d. A shell may have gaps between its marks, so its centre is a mean and needn't be a level. Weight in a distant band can pull a mark far out, and the centre too.", "The shares of the highest filled and the lowest empty state are means over any states that are degenerate with them. Those within 0.3 eV can differ, since a flatter band nearby can outweigh that state.", "The remaining notes are on the crystal's structure and ground state.", "The measured crystal that matches it was made under high pressure, and may be only metastable at normal pressure.", "The gap in r²SCAN is typically 20 to 30% too narrow, by our tests."], "caution": "Some of these results are doubtful; see the notes after them.", "structure": {"cell": {"a": 9.8, "b": 9.204, "c": 5.294, "beta": 111.73}, "sites": [["Zn", "4e", 0, 0.109, 0.25], ["Zn", "4e", 0, 0.7661, 0.25], ["Si", "8f", 0.1976, 0.4154, 0.2334], ["O", "8f", 0.1207, 0.2606, 0.1253], ["O", "8f", 0.1231, 0.0865, 0.644], ["O", "8f", 0.1448, 0.4735, 0.4737]], "relaxed_in": "r²SCAN", "starting_structure": "a calculated one from the Materials Project"}, "values": {"filled_shells": {"Zn 3d": {"electrons_per_atom": 9.9, "centre_eV": -3.92, "lower_mark_eV": -5.2, "upper_mark_eV": -1.8}, "Si 3p": {"electrons_per_atom": 0.9, "centre_eV": -4.61, "lower_mark_eV": -6.7, "upper_mark_eV": -1.8}, "O 2p": {"electrons_per_atom": 5.2, "centre_eV": -2.88, "lower_mark_eV": -6.3, "upper_mark_eV": -0.5}}, "shares_within_0.3_eV_of_the_valence_band_top_percent": {"O 2p": 78, "Zn 3d": 19, "Si 3p": 1, "the rest": 2}, "shares_within_0.3_eV_of_the_conduction_band_bottom_percent": {"O 2p": 6, "Zn 3d": 1, "Si 3p": 1, "the rest": 93}, "shares_of_the_highest_filled_state_percent": {"O 2p": 79, "Zn 3d": 18, "Si 3p": 1, "the rest": 2}, "shares_of_the_lowest_empty_state_percent": {"O 2p": 3, "Zn 3d": 1, "the rest": 95}}, "ground_state": {"method": "r²SCAN", "program": "our DFT code", "energy_above_hull_meV_per_atom": 28, "magnetic_order": "none"}, "notes_on_the_results": {"notes": ["The rest of the states lies in shells that aren't named, such as most elements' outer s, or in no orbital, as between the atoms. At the conduction-band bottom it is so large that the named shells are a poor description. Most metals' empty p shells aren't projected on, so their neighbours' counts and shares take in part of that weight.", "The remaining notes are on the crystal's structure and ground state.", "The crystal's relaxation began in space group P2_1/c with 40 atoms in the primitive cell, and ended within 0.03 Å of the higher symmetry of space group C2/c."]}, "run_times": {"this_property": ["Our DFT code, r²SCAN single point with density of states (20 atoms, 80 k-points, 891-point k-mesh for the density of states): 21 s on 16 vCPUs (AMD EPYC)."]}}